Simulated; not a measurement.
{"formula": "FeBe4Al", "space_group": "F-43m", "property": "Bader charges", "method": {"name": "r²SCAN, with Bader's analysis of the density", "program": "our DFT code", "known_error": "In our tests on over 100 crystals, our DFT code's and VASP's mean charges of an element differed by 0.01 e in the median, and by about 0.3 e at most, in perchlorates, where our DFT code's match a calculation with all the electrons."}, "notes": ["A Bader charge is not an oxidation state: in a salt it's usually smaller, and in an alloy it also counts how the atoms share the space.", "Our own script averages the atoms' charges, and gives any maximum of the density on a bond between two like atoms of a non-metal or metalloid to those atoms.", "Electrons between the atoms, as in an electride, count as an atom's unless the density has a maximum there.", "The remaining notes are on the crystal's structure and ground state.", "r²SCAN can give a metal moments that are too large, or that the real one lacks, and can choose the wrong order."], "caution": "The crystal's structure or ground state is in some doubt; see the notes after the results.", "values": {"mean_charges_e": {"Fe": -1.73, "Be": 1.16, "Al": 1.68}, "mean_basin_volumes_Å3": {"Fe": 18.0, "Be": 3.4, "Al": 6.5}, "electrons_outside_the_atoms_per_formula_unit": 4.57}, "structure": {"cell": {"a": 6.015}, "sites": [["Fe", "4a", 0, 0, 0], ["Be", "16e", 0.6264, 0.6264, 0.6264], ["Al", "4c", 0.25, 0.25, 0.25]], "relaxed_in": "r²SCAN", "starting_structure": "a calculated one from the Materials Project"}, "ground_state": {"method": "r²SCAN", "program": "our DFT code", "energy_above_hull_meV_per_atom": 0, "magnetic_order": "antiferromagnetic"}, "notes_on_the_results": {"notes": ["The density has maxima away from the nuclei, whose 4.57 electrons per formula unit belong to no atom.", "The basins leave out 30% of the cell, where the density is under 0.001 electrons per bohr³ or belongs to no atom.", "The remaining notes are on the crystal's structure and ground state.", "In its magnetic order, a distortion strains the crystal by up to 0.2%, which is averaged out in the structure that is given."]}, "run_times": {"this_property": ["Our DFT code, r²SCAN single point with Bader charges (12 atoms, 768 k-points, spin-polarised): 1.7 min on 16 vCPUs (Intel Xeon)."]}}